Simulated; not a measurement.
{"formula": "Tl2Zr(BO3)2", "space_group": "R-3m", "property": "band gap", "method": {"name": "HSE06, without phonons or spin–orbit coupling, but for the values that name the coupling", "program": "dft", "known_error": "In our tests on 56 compounds of Tl, Pb or Bi, HSE06 without spin–orbit coupling missed the measured gap by 0.5 eV on average, and was usually too wide."}, "notes": ["The change that spin–orbit coupling makes to the gap is from HSE06 made self-consistent with it.", "In our tests on 16 gaps under 4 eV, HSE06 with the coupling was 0.2 eV narrower than measured on average, and it can be 1 eV narrower in an ionic crystal.", "Coordinates of k are in the reciprocal axes of the conventional cell."], "caution": "The crystal's structure or ground state is in some doubt; see the notes after the results.", "values": {"band_gap_eV": 4.78, "gap_type": "direct", "valence_top_at": "zone-boundary point k = (0, 0.5, 1)", "conduction_bottom_at": "zone-boundary point k = (0, 0.5, 1)", "least_direct_gap_eV": 4.78, "band_gap_with_spin_orbit_eV": 4.52, "gap_type_with_spin_orbit": "indirect", "least_direct_gap_with_spin_orbit_eV": 4.61}, "structure": {"cell": {"a": 5.31, "c": 18.854}, "sites": [["Tl", "6c", 0, 0, 0.211], ["Zr", "3a", 0, 0, 0], ["B", "6c", 0, 0, 0.3973], ["O", "18h", 0.1494, 0.8506, 0.6019]], "relaxed_in": "r²SCAN+rVV10", "starting_structure": "a calculated one, made by putting other elements into a structure from the Materials Project or the Crystallography Open Database and relaxing it with the learned potential PET-OMat"}, "ground_state": {"method": "r²SCAN+rVV10", "program": "dft", "energy_above_hull_meV_per_atom": 0, "band_gap_eV": 3.96, "band_gap_with_spin_orbit_eV": 3.73, "magnetic_order": "none"}, "notes_on_the_results": {"notes": ["The remaining notes are on the crystal's structure and ground state.", "The crystal's strongest bonds, judged by their lengths, formed layers before its relaxation, and now form a three-dimensional network."]}, "run_times": {"this_property": ["HSE06 single point with band energies, 2 runs (11 atoms): 10 s (25 k-points, bands at 2 k-points) and 11 s (36 k-points, bands at 6 k-points) on 16 vCPUs (AMD EPYC).", "HSE06+SOC single point with band energies (11 atoms, 25 k-points, bands at 2 k-points): 44 s on 16 vCPUs (AMD EPYC).", "Together these used 17 vCPU-minutes."]}}